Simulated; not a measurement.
{"material": "amorphous TiO₂ on Si", "family": "amorphous insulators on silicon, germanium and other cubic channels", "design": {"channel": "Si", "host": "Ti", "guest": null, "share": 0.4, "nitrogen": 0}, "what": "one periodic stack of amorphous TiO₂ and Si(001), with two interfaces", "formula": "Ti38O92Si88", "method": "A stack is periodic, with two abrupt interfaces on Si(001), and has no native oxide, interlayer, hydrogen or fixed charge. The insulator has just enough extra anions to take the electrons of the faces' cut bonds. The insulator was melted and quenched between the faces by the learned potential PET-MAD, with every mass set to 25 u, under restraints that keep the channel whole, its back bonds free of anions, the anions apart and the film unpolarised. Then r²SCAN relaxed it for up to about eight steps at one k-point, with the channel's inner planes held, and lined up the two sides by the potentials at their atoms. The insulator's edges are medians over 6 cells of the glass alone, which PET-MAD quenched and r²SCAN relaxed. They are from PBE0 with 1/ε∞ of exact exchange, in one snapshot of PET-MAD's zero-point and 300 K vibrations. The channel's edges are HSE06's at r²SCAN's lattice, with the valence edge raised as spin–orbit coupling raises r²SCAN's. The code is our DFT code, but for the channel's lattice and spin–orbit shift and the glass's ε∞, which are VASP's.", "check_against_measurements": {"summary": "This method failed its check, against internal photoemission from one group on 12 channels and photoemission from seven groups on silicon. Between channels, a change in the insulator's conduction edge over the channel's valence edge was 0.68 eV off (root mean square), where 0.5 was allowed and predicting no change gives 0.70. A change of insulator was 0.69 eV off for electrons, against 0.64, and 0.87 for holes, against 0.92. Without silica, both were about twice as far off as predicting no change. Against internal photoemission, the conduction edges of insulators other than silica lay 0.5 eV too low on silicon, on average, and 0.5 eV too high on germanium. Barriers for holes were 0.7 eV too high on average, and Al₂O₃'s and HfO₂'s on silicon 0.9 to 2.3 eV too high. Nine of the alloy channels weren't compared, SiGe among them. The channel's gap, which the barrier for electrons subtracts, is unchecked, as are the density, the permittivity and the bonds.", "properties": {}}, "caveats": ["The potential feels no long-range field, and it sets where the ions near the interface end up, and so the interface's dipole. Melting eight pairs again in r²SCAN moved their mean barriers by up to 0.7 eV, and the standard errors leave that out.", "A stack has a gap if r²SCAN gives it over 0.3 eV at its one k-point. The others are averaged in, and the mean is unsound if they are the majority.", "By our own rule, a cell is partly crystallised if its cations' strongest Bragg peak is over half a perfect crystal's. Glassy ones have 0.15 to 0.4 of it, and some lie between.", "The hybrid's gaps of these glasses can miss those of real films by about 2 eV either way. Silica's is 9.9 eV against a measured 8.9 (Afanas'ev and Stesmans, 2000)."], "against_photoemission": "In this design's mean, the barrier for holes is 1.27 eV above one group's measured value.", "this_stack": {"electron_barrier_ev": null, "hole_barrier_ev": null, "r2scan_gap_at_one_k_point_ev": 0.025}, "mean_of_all_stacks": {"electron_barrier_ev": null, "hole_barrier_ev": null, "percent_with_a_gap": 20.0}, "partly_crystallised": false, "strongest_bragg_peak_of_the_cations": 0.212, "mean_atom_of_the_channel_faces": {"bonds_to_insulator_anions": 2.125, "bonds_to_insulator_cations": 0.0, "bonds_along_the_face": 0.0, "share_with_under_four_bonds": 0.0}, "largest_force_left_ev_angstrom": 0.046, "quench_ps": 14.4, "structure_from_learned_potential": {"lattice_angstrom": [[10.88, 0.0, 0.0], [0.0, 10.88, 0.0], [0.0, 0.0, 30.331]], "sites_fractional": [["Si", 0.9851, 0.9831, 0.4488], ["Si", 0.2626, 0.2806, 0.4501], ["Si", 0.9695, 0.482, 0.4491], ["Si", 0.2701, 0.7617, 0.4508], ["Si", 0.4624, 0.9771, 0.4464], ["Si", 0.7741, 0.2639, 0.4516], ["Si", 0.4917, 0.4678, 0.4487], ["Si", 0.7536, 0.8397, 0.4733], ["Si", 0.1176, 0.3798, 0.4045], ["Si", 0.3602, 0.1251, 0.4045], ["Si", 0.1268, 0.8702, 0.4056], ["Si", 0.3827, 0.6214, 0.407], ["Si", 0.6314, 0.3652, 0.4037], ["Si", 0.8742, 0.1216, 0.4044], ["Si", 0.6285, 0.8754, 0.4086], ["Si", 0.8678, 0.624, 0.4039], ["Si", 0.9999, 0.2478, 0.3595], ["Si", 0.2439, 0.9976, 0.3587], ["Si", 0.9977, 0.7467, 0.3604], ["Si", 0.2507, 0.5023, 0.3604], ["Si", 0.4977, 0.2449, 0.3599], ["Si", 0.7468, 0.9996, 0.3599], ["Si", 0.5047, 0.7484, 0.3613], ["Si", 0.7487, 0.499, 0.359], ["Si", 0.125, 0.125, 0.3139], ["Si", 0.375, 0.375, 0.3139], ["Si", 0.125, 0.625, 0.3139], ["Si", 0.375, 0.875, 0.3139], ["Si", 0.625, 0.125, 0.3139], ["Si", 0.875, 0.375, 0.3139], ["Si", 0.625, 0.625, 0.3139], ["Si", 0.875, 0.875, 0.3139], ["Si", 0.0, 0.0, 0.269], ["Si", 0.25, 0.25, 0.269], ["Si", 0.0, 0.5, 0.269], ["Si", 0.25, 0.75, 0.269], ["Si", 0.5, 0.0, 0.269], ["Si", 0.75, 0.25, 0.269], ["Si", 0.5, 0.5, 0.269], ["Si", 0.75, 0.75, 0.269], ["Si", 0.125, 0.375, 0.2242], ["Si", 0.375, 0.125, 0.2242], ["Si", 0.125, 0.875, 0.2242], ["Si", 0.375, 0.625, 0.2242], ["Si", 0.625, 0.375, 0.2242], ["Si", 0.875, 0.125, 0.2242], ["Si", 0.625, 0.875, 0.2242], ["Si", 0.875, 0.625, 0.2242], ["Si", 0.0, 0.25, 0.1793], ["Si", 0.25, 0.0, 0.1793], ["Si", 0.0, 0.75, 0.1793], ["Si", 0.25, 0.5, 0.1793], ["Si", 0.5, 0.25, 0.1793], ["Si", 0.75, 0.0, 0.1793], ["Si", 0.5, 0.75, 0.1793], ["Si", 0.75, 0.5, 0.1793], ["Si", 0.125, 0.125, 0.1345], ["Si", 0.375, 0.375, 0.1345], ["Si", 0.125, 0.625, 0.1345], ["Si", 0.375, 0.875, 0.1345], ["Si", 0.625, 0.125, 0.1345], ["Si", 0.875, 0.375, 0.1345], ["Si", 0.625, 0.625, 0.1345], ["Si", 0.875, 0.875, 0.1345], ["Si", 0.9952, 0.0022, 0.0894], ["Si", 0.2466, 0.2521, 0.0888], ["Si", 0.0029, 0.4968, 0.0888], ["Si", 0.2511, 0.7485, 0.0889], ["Si", 0.4966, 0.0022, 0.0879], ["Si", 0.7511, 0.2468, 0.0889], ["Si", 0.499, 0.5001, 0.0927], ["Si", 0.752, 0.7473, 0.0923], ["Si", 0.1287, 0.3798, 0.0413], ["Si", 0.3645, 0.1239, 0.042], ["Si", 0.1162, 0.8701, 0.0463], ["Si", 0.3751, 0.6148, 0.0469], ["Si", 0.6166, 0.3711, 0.0488], ["Si", 0.8681, 0.1213, 0.0412], ["Si", 0.6288, 0.8695, 0.0484], ["Si", 0.8711, 0.6205, 0.0472], ["Si", 0.0171, 0.2269, 0.9989], ["Si", 0.216, 0.0086, 0.9999], ["Si", 0.9692, 0.7653, 0.0023], ["Si", 0.2683, 0.4931, 0.9877], ["Si", 0.4681, 0.2816, 0.003], ["Si", 0.7591, 0.9686, 0.9987], ["Si", 0.5302, 0.7189, 0.007], ["Si", 0.7275, 0.5075, 0.0061], ["O", 0.4491, 0.0703, 0.8905], ["O", 0.1735, 0.3986, 0.8546], ["O", 0.9714, 0.4686, 0.9008], ["Ti", 0.9805, 0.5255, 0.6753], ["Ti", 0.3193, 0.8576, 0.7567], ["Ti", 0.2451, 0.1779, 0.7643], ["Ti", 0.1114, 0.3449, 0.9063], ["O", 0.3451, 0.2015, 0.6127], ["O", 0.8476, 0.9445, 0.6037], ["O", 0.608, 0.553, 0.6837], ["Ti", 0.6984, 0.234, 0.7534], ["Ti", 0.3256, 0.7787, 0.9398], ["O", 0.0416, 0.3791, 0.7034], ["Ti", 0.3993, 0.9075, 0.6586], ["O", 0.3034, 0.0161, 0.7683], ["O", 0.8861, 0.9859, 0.8276], ["O", 0.8345, 0.2, 0.6067], ["Ti", 0.0939, 0.1747, 0.5309], ["Ti", 0.7988, 0.8479, 0.812], ["O", 0.0569, 0.0958, 0.5875], ["O", 0.9097, 0.7203, 0.8076], ["O", 0.4085, 0.8005, 0.8046], ["O", 0.2634, 0.8422, 0.694], ["O", 0.4742, 0.7936, 0.9649], ["O", 0.5843, 0.6021, 0.8063], ["Ti", 0.2528, 0.7147, 0.8352], ["O", 0.0803, 0.8215, 0.5577], ["O", 0.9553, 0.2423, 0.8657], ["O", 0.0763, 0.1801, 0.7697], ["O", 0.387, 0.3978, 0.9851], ["O", 0.9017, 0.8666, 0.4672], ["O", 0.7351, 0.4455, 0.8754], ["Ti", 0.6543, 0.3915, 0.67], ["O", 0.0628, 0.9072, 0.6349], ["Ti", 0.2389, 0.4952, 0.7215], ["Ti", 0.1682, 0.9532, 0.5817], ["O", 0.1147, 0.1151, 0.9882], ["O", 0.6568, 0.8255, 0.8452], ["O", 0.3694, 0.5983, 0.7226], ["O", 0.5874, 0.589, 0.5722], ["O", 0.2536, 0.9288, 0.9558], ["O", 0.3037, 0.9049, 0.6092], ["Ti", 0.8635, 0.353, 0.5824], ["Ti", 0.4845, 0.6602, 0.6825], ["O", 0.0228, 0.6916, 0.9597], ["Ti", 0.6219, 0.9462, 0.7231], ["O", 0.2795, 0.6327, 0.9637], ["O", 0.7524, 0.7509, 0.5956], ["O", 0.3894, 0.6213, 0.6349], ["Ti", 0.3113, 0.4028, 0.8229], ["O", 0.911, 0.5857, 0.7238], ["Ti", 0.929, 0.0775, 0.6268], ["O", 0.8521, 0.1974, 0.7742], ["O", 0.2861, 0.3634, 0.7621], ["O", 0.5192, 0.2345, 0.545], ["O", 0.3262, 0.5739, 0.8247], ["O", 0.9602, 0.1234, 0.6846], ["O", 0.298, 0.4005, 0.6649], ["O", 0.0311, 0.0723, 0.4902], ["O", 0.9253, 0.6541, 0.5567], ["Ti", 0.5692, 0.4342, 0.5564], ["O", 0.0371, 0.5341, 0.4929], ["O", 0.8868, 0.448, 0.6316], ["O", 0.1314, 0.0551, 0.8471], ["Ti", 0.5275, 0.724, 0.8417], ["O", 0.5334, 0.2178, 0.9607], ["O", 0.2439, 0.0788, 0.5469], ["O", 0.9672, 0.2753, 0.9505], ["Ti", 0.9907, 0.6337, 0.9043], ["O", 0.7829, 0.3104, 0.7052], ["Ti", 0.2964, 0.4999, 0.6142], ["O", 0.7674, 0.45, 0.958], ["Ti", 0.1061, 0.7817, 0.6741], ["Ti", 0.3612, 0.233, 0.5551], ["Ti", 0.6019, 0.4538, 0.8341], ["O", 0.7145, 0.9504, 0.5064], ["O", 0.0241, 0.8064, 0.7223], ["O", 0.6427, 0.3459, 0.7913], ["O", 0.2665, 0.1826, 0.7054], ["O", 0.3847, 0.4108, 0.5719], ["O", 0.8682, 0.8692, 0.986], ["Ti", 0.8453, 0.3198, 0.9042], ["Ti", 0.6728, 0.8995, 0.6172], ["O", 0.7587, 0.4505, 0.5475], ["O", 0.5335, 0.8097, 0.6409], ["O", 0.7236, 0.2091, 0.901], ["O", 0.6322, 0.3657, 0.6139], ["O", 0.564, 0.6131, 0.8906], ["O", 0.8262, 0.6812, 0.9027], ["Ti", 0.9548, 0.2451, 0.7231], ["O", 0.2282, 0.2659, 0.5041], ["O", 0.3143, 0.2123, 0.8228], ["O", 0.5476, 0.4767, 0.4979], ["O", 0.4992, 0.0507, 0.4913], ["O", 0.7278, 0.2041, 0.4981], ["O", 0.1459, 0.5958, 0.677], ["O", 0.1692, 0.5613, 0.579], ["O", 0.6359, 0.6207, 0.9837], ["Ti", 0.3893, 0.2262, 0.6698], ["O", 0.6126, 0.0901, 0.7527], ["O", 0.0004, 0.3062, 0.5516], ["O", 0.9674, 0.6934, 0.6439], ["O", 0.7303, 0.8665, 0.7585], ["O", 0.7069, 0.9646, 0.6729], ["O", 0.4809, 0.8333, 0.7194], ["O", 0.2159, 0.706, 0.4964], ["Ti", 0.0122, 0.6761, 0.7624], ["O", 0.3634, 0.7692, 0.8819], ["Ti", 0.5909, 0.1145, 0.9208], ["Ti", 0.9337, 0.7882, 0.5967], ["Ti", 0.2876, 0.1126, 0.8703], ["O", 0.6789, 0.0057, 0.9552], ["O", 0.4602, 0.3887, 0.8521], ["Ti", 0.097, 0.6426, 0.5335], ["O", 0.1823, 0.7854, 0.7849], ["O", 0.8758, 0.3706, 0.4635], ["O", 0.3774, 0.3729, 0.4553], ["O", 0.6088, 0.0133, 0.5827], ["O", 0.1808, 0.4345, 0.948], ["O", 0.2219, 0.2103, 0.9095], ["O", 0.7291, 0.7105, 0.4992], ["O", 0.1315, 0.557, 0.7643], ["Ti", 0.9903, 0.1171, 0.8245], ["Ti", 0.706, 0.576, 0.9163], ["O", 0.4538, 0.054, 0.6738], ["Ti", 0.6286, 0.0845, 0.5256], ["Ti", 0.7451, 0.6301, 0.551], ["O", 0.1185, 0.6937, 0.8718], ["O", 0.3699, 0.8688, 0.4641], ["O", 0.5347, 0.2968, 0.6951]]}, "structure_after_r2scan": {"lattice_angstrom": [[10.88, 0.0, 0.0], [0.0, 10.88, 0.0], [0.0, 0.0, 30.331]], "sites_fractional": [["Si", 0.986, 0.9896, 0.4476], ["Si", 0.2621, 0.2874, 0.4483], ["Si", 0.973, 0.4874, 0.4472], ["Si", 0.273, 0.769, 0.4481], ["Si", 0.463, 0.9853, 0.4444], ["Si", 0.776, 0.271, 0.4498], ["Si", 0.4907, 0.4739, 0.4466], ["Si", 0.7515, 0.8508, 0.4707], ["Si", 0.1185, 0.3846, 0.4025], ["Si", 0.359, 0.1309, 0.4029], ["Si", 0.1267, 0.8749, 0.4049], ["Si", 0.3827, 0.6257, 0.4057], ["Si", 0.6317, 0.3703, 0.4031], ["Si", 0.8745, 0.1261, 0.4037], ["Si", 0.6274, 0.8822, 0.4069], ["Si", 0.8662, 0.6303, 0.4038], ["Si", 0.001, 0.25, 0.3587], ["Si", 0.2451, 0.9993, 0.358], ["Si", 0.9985, 0.7487, 0.3601], ["Si", 0.2531, 0.5047, 0.3593], ["Si", 0.4993, 0.248, 0.3594], ["Si", 0.749, 0.0022, 0.3591], ["Si", 0.5057, 0.751, 0.3605], ["Si", 0.751, 0.5013, 0.3586], ["Si", 0.125, 0.125, 0.3139], ["Si", 0.375, 0.375, 0.3139], ["Si", 0.125, 0.625, 0.3139], ["Si", 0.375, 0.875, 0.3139], ["Si", 0.625, 0.125, 0.3139], ["Si", 0.875, 0.375, 0.3139], ["Si", 0.625, 0.625, 0.3139], ["Si", 0.875, 0.875, 0.3139], ["Si", 0.0, 0.0, 0.269], ["Si", 0.25, 0.25, 0.269], ["Si", 0.0, 0.5, 0.269], ["Si", 0.25, 0.75, 0.269], ["Si", 0.5, 0.0, 0.269], ["Si", 0.75, 0.25, 0.269], ["Si", 0.5, 0.5, 0.269], ["Si", 0.75, 0.75, 0.269], ["Si", 0.125, 0.375, 0.2242], ["Si", 0.375, 0.125, 0.2242], ["Si", 0.125, 0.875, 0.2242], ["Si", 0.375, 0.625, 0.2242], ["Si", 0.625, 0.375, 0.2242], ["Si", 0.875, 0.125, 0.2242], ["Si", 0.625, 0.875, 0.2242], ["Si", 0.875, 0.625, 0.2242], ["Si", 0.0, 0.25, 0.1793], ["Si", 0.25, 0.0, 0.1793], ["Si", 0.0, 0.75, 0.1793], ["Si", 0.25, 0.5, 0.1793], ["Si", 0.5, 0.25, 0.1793], ["Si", 0.75, 0.0, 0.1793], ["Si", 0.5, 0.75, 0.1793], ["Si", 0.75, 0.5, 0.1793], ["Si", 0.125, 0.125, 0.1345], ["Si", 0.375, 0.375, 0.1345], ["Si", 0.125, 0.625, 0.1345], ["Si", 0.375, 0.875, 0.1345], ["Si", 0.625, 0.125, 0.1345], ["Si", 0.875, 0.375, 0.1345], ["Si", 0.625, 0.625, 0.1345], ["Si", 0.875, 0.875, 0.1345], ["Si", 0.9962, 0.0021, 0.0892], ["Si", 0.247, 0.2522, 0.0882], ["Si", 0.0044, 0.4954, 0.0884], ["Si", 0.2528, 0.7483, 0.0886], ["Si", 0.4977, 0.0019, 0.0877], ["Si", 0.7519, 0.2467, 0.0887], ["Si", 0.4996, 0.5007, 0.092], ["Si", 0.7527, 0.7469, 0.0918], ["Si", 0.1308, 0.3809, 0.0396], ["Si", 0.3669, 0.1243, 0.0413], ["Si", 0.1193, 0.8717, 0.0458], ["Si", 0.3783, 0.6176, 0.045], ["Si", 0.6188, 0.3718, 0.0478], ["Si", 0.8711, 0.123, 0.0403], ["Si", 0.6313, 0.8715, 0.0473], ["Si", 0.8742, 0.6209, 0.0462], ["Si", 0.0219, 0.227, 0.9981], ["Si", 0.2185, 0.0102, 0.9989], ["Si", 0.9722, 0.7682, 0.002], ["Si", 0.2738, 0.4973, 0.9891], ["Si", 0.4696, 0.2831, 0.0022], ["Si", 0.7641, 0.9698, 0.9983], ["Si", 0.5353, 0.7211, 0.0055], ["Si", 0.731, 0.5078, 0.0049], ["O", 0.4598, 0.0769, 0.8877], ["O", 0.1796, 0.4022, 0.853], ["O", 0.979, 0.4746, 0.8992], ["Ti", 0.9919, 0.537, 0.6708], ["Ti", 0.3278, 0.8663, 0.7542], ["Ti", 0.2549, 0.1885, 0.7639], ["Ti", 0.1172, 0.3508, 0.9064], ["O", 0.355, 0.2132, 0.6126], ["O", 0.8567, 0.9569, 0.5992], ["O", 0.6192, 0.5674, 0.6782], ["Ti", 0.71, 0.2577, 0.7519], ["Ti", 0.3321, 0.7805, 0.9385], ["O", 0.0499, 0.3904, 0.6986], ["Ti", 0.4086, 0.9215, 0.6565], ["O", 0.3098, 0.0248, 0.7649], ["O", 0.8953, 0.0036, 0.8218], ["O", 0.8354, 0.2099, 0.6073], ["Ti", 0.0893, 0.1873, 0.5296], ["Ti", 0.8044, 0.8688, 0.8066], ["O", 0.0567, 0.1087, 0.5864], ["O", 0.9103, 0.7386, 0.8012], ["O", 0.4151, 0.8131, 0.8024], ["O", 0.2744, 0.8486, 0.6908], ["O", 0.4826, 0.7932, 0.962], ["O", 0.5861, 0.623, 0.8034], ["Ti", 0.2569, 0.726, 0.8333], ["O", 0.0897, 0.8345, 0.5549], ["O", 0.9606, 0.2526, 0.864], ["O", 0.0853, 0.1978, 0.7678], ["O", 0.3892, 0.397, 0.9829], ["O", 0.9004, 0.8738, 0.465], ["O", 0.7415, 0.455, 0.8736], ["Ti", 0.6699, 0.4074, 0.6656], ["O", 0.0716, 0.9177, 0.6323], ["Ti", 0.2519, 0.5058, 0.7192], ["Ti", 0.173, 0.968, 0.5803], ["O", 0.1179, 0.1154, 0.9847], ["O", 0.6665, 0.8453, 0.8416], ["O", 0.3812, 0.6126, 0.7209], ["O", 0.5909, 0.6042, 0.5705], ["O", 0.2602, 0.9301, 0.9552], ["O", 0.3123, 0.9247, 0.6071], ["Ti", 0.8534, 0.3651, 0.5809], ["Ti", 0.4952, 0.6758, 0.6812], ["O", 0.0313, 0.6978, 0.9591], ["Ti", 0.6274, 0.9712, 0.7178], ["O", 0.2856, 0.6348, 0.9602], ["O", 0.7604, 0.7635, 0.5938], ["O", 0.397, 0.6424, 0.6332], ["Ti", 0.3172, 0.413, 0.8221], ["O", 0.9187, 0.6016, 0.7177], ["Ti", 0.9306, 0.0901, 0.6266], ["O", 0.8615, 0.2188, 0.7726], ["O", 0.2926, 0.3769, 0.7608], ["O", 0.5171, 0.2488, 0.5423], ["O", 0.3206, 0.5838, 0.8192], ["O", 0.9699, 0.1359, 0.6841], ["O", 0.3101, 0.4131, 0.664], ["O", 0.0315, 0.0789, 0.4893], ["O", 0.9294, 0.6732, 0.5509], ["Ti", 0.5685, 0.4512, 0.5541], ["O", 0.0421, 0.5392, 0.4909], ["O", 0.8888, 0.4622, 0.6285], ["O", 0.1443, 0.0713, 0.8428], ["Ti", 0.5363, 0.7435, 0.8403], ["O", 0.537, 0.2207, 0.9597], ["O", 0.2435, 0.1, 0.5469], ["O", 0.9746, 0.2787, 0.949], ["Ti", 0.0002, 0.6388, 0.9043], ["O", 0.7936, 0.3282, 0.7031], ["Ti", 0.2977, 0.5219, 0.6159], ["O", 0.7735, 0.4523, 0.9561], ["Ti", 0.1185, 0.7894, 0.6694], ["Ti", 0.361, 0.2518, 0.5551], ["Ti", 0.609, 0.4768, 0.8328], ["O", 0.7135, 0.9642, 0.5029], ["O", 0.0336, 0.8181, 0.7171], ["O", 0.6515, 0.3729, 0.7879], ["O", 0.2793, 0.1964, 0.7053], ["O", 0.3886, 0.4278, 0.5732], ["O", 0.8712, 0.8697, 0.9839], ["Ti", 0.8487, 0.3282, 0.9045], ["Ti", 0.6827, 0.9149, 0.6143], ["O", 0.7621, 0.4686, 0.5428], ["O", 0.5455, 0.8273, 0.6389], ["O", 0.7282, 0.2165, 0.9001], ["O", 0.6539, 0.3775, 0.6085], ["O", 0.5769, 0.6261, 0.8866], ["O", 0.836, 0.6848, 0.901], ["Ti", 0.9658, 0.2595, 0.7216], ["O", 0.2208, 0.2783, 0.5014], ["O", 0.3314, 0.2229, 0.8205], ["O", 0.5447, 0.4917, 0.496], ["O", 0.4984, 0.063, 0.4886], ["O", 0.7288, 0.2163, 0.4971], ["O", 0.1636, 0.6006, 0.669], ["O", 0.1743, 0.5736, 0.5766], ["O", 0.6402, 0.621, 0.9819], ["Ti", 0.4014, 0.2399, 0.6689], ["O", 0.6222, 0.1148, 0.7476], ["O", 0.9892, 0.3151, 0.5499], ["O", 0.9811, 0.7023, 0.6387], ["O", 0.7353, 0.8895, 0.7532], ["O", 0.72, 0.9874, 0.6688], ["O", 0.4911, 0.8488, 0.7169], ["O", 0.2206, 0.7114, 0.4936], ["Ti", 0.0173, 0.6921, 0.7575], ["O", 0.3709, 0.7746, 0.8793], ["Ti", 0.5984, 0.119, 0.9203], ["Ti", 0.9423, 0.8018, 0.5931], ["Ti", 0.2994, 0.1233, 0.8684], ["O", 0.6859, 0.0092, 0.9541], ["O", 0.469, 0.4093, 0.8501], ["Ti", 0.1016, 0.6513, 0.5306], ["O", 0.1892, 0.7946, 0.7817], ["O", 0.88, 0.3753, 0.4611], ["O", 0.3794, 0.3759, 0.4543], ["O", 0.6137, 0.0274, 0.5805], ["O", 0.186, 0.4411, 0.9467], ["O", 0.2344, 0.2182, 0.908], ["O", 0.724, 0.7227, 0.497], ["O", 0.1344, 0.5716, 0.7566], ["Ti", 0.0001, 0.1346, 0.8224], ["Ti", 0.7138, 0.5834, 0.9154], ["O", 0.4674, 0.0666, 0.6734], ["Ti", 0.628, 0.097, 0.5232], ["Ti", 0.7493, 0.6447, 0.5486], ["O", 0.1202, 0.7017, 0.8683], ["O", 0.3727, 0.8755, 0.4618], ["O", 0.548, 0.316, 0.6898]]}, "definitions": "The barrier for holes is the channel's valence edge less the insulator's, and that for electrons is the insulator's conduction edge less the channel's. By our own rule, the glass's valence edge passes over one filled level for every 20 anions, which in oxides usually puts it 0.2 to 0.7 eV under the highest, and with nitrogen can put it further. Its conduction edge passes over up to as many empty levels that are spread over fewer than ten atoms.", "notes_on_the_results": {"why_null": "Most of this design's stacks have no gap, so charge can cross their interfaces and pin the line-up. The mean barriers are left null, as are those of each stack with no gap."}, "run_times": ["r²SCAN and HSE06 on the channel's crystal in our DFT code (8 atoms): 26 s on 16 vCPUs (Intel Xeon).", "melt, quench and vibrations of the glass with PET-MAD, 6 runs (105 atoms): 1,273 to 3,228 s each on 4 vCPUs (AMD EPYC, Intel Xeon).", "r²SCAN relaxation of the glass in our DFT code, 6 runs (105 atoms): 143 to 1,404 s each on 16 vCPUs (AMD EPYC, Intel Xeon).", "levels of the glass in our DFT code, once with HSE06 and twice with dielectric-dependent PBE0, 6 runs (105 atoms): 282 to 732 s each on 16 vCPUs (AMD EPYC).", "melt and quench of the insulator on the channel with PET-MAD, 10 runs (218 atoms): 821 to 1,758 s each on 16 vCPUs (AMD EPYC, Intel Xeon).", "r²SCAN relaxation of the stack in our DFT code, 10 runs (218 atoms): 138 to 265 s each on 16 vCPUs (AMD EPYC)."]}